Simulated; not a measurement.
{"formula": "MgHf(SO4)3", "space_group": "R3c", "property": "Bader charges", "method": {"name": "r²SCAN, with Bader's analysis of the density", "program": "our DFT code", "known_error": "In our tests on over 100 crystals, our DFT code's and VASP's mean charges of an element differed by 0.01 e in the median, and by about 0.3 e at most, in perchlorates, where our DFT code's match a calculation with all the electrons."}, "notes": ["Sites are numbered by element in the order of the structure's list, and are given only where an element's atoms differ by 0.05 e or more.", "A Bader charge is not an oxidation state: in a salt it's usually smaller, and in an alloy it also counts how the atoms share the space.", "Our own script averages the atoms' charges, and gives any maximum of the density on a bond between two like atoms of a non-metal or metalloid to those atoms.", "The values leave out spin–orbit coupling.", "The remaining notes are on the crystal's structure and ground state.", "The gap in r²SCAN is typically 20 to 30% too narrow, by our tests."], "structure": {"cell": {"a": 8.717, "c": 22.46}, "sites": [["Mg", "6a", 0, 0, -0.0011], ["Hf", "6a", 0, 0, 0.2108], ["S", "18b", 0.0083, 0.2911, 0.1027], ["O", "18b", 0.0287, 0.206, 0.7625], ["O", "18b", 0.031, 0.2067, 0.0508], ["O", "18b", 0.1567, 0.4627, 0.8233], ["O", "18b", 0.1581, 0.4649, 0.1128]], "relaxed_in": "r²SCAN", "starting_structure": "a calculated one from the Materials Project"}, "values": {"mean_charges_e": {"Mg": 1.81, "Hf": 2.86, "S": 4.17, "O": -1.43}, "charges_of_unlike_sites_e": {"O1": -1.4, "O2": -1.46, "O3": -1.41, "O4": -1.45}, "mean_basin_volumes_Å3": {"Mg": 4.6, "Hf": 10.0, "S": 3.4, "O": 16.5}}, "ground_state": {"method": "r²SCAN", "program": "our DFT code", "energy_above_hull_meV_per_atom": 0, "magnetic_order": "none"}, "notes_on_the_results": {"notes": ["The basins leave out 9% of the cell, where the density is under 0.001 electrons per bohr³."]}, "run_times": {"this_property": ["Our DFT code, r²SCAN single point with Bader charges (34 atoms, 108 k-points): 28 s on 16 vCPUs (AMD EPYC)."]}}